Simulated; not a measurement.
{"formula": "GeSi", "space_group": "F-43m", "property": "piezoelectric response", "method": {"name": "r²SCAN, from the Berry phases and stresses of strained cells, the Born charges and the vibrations at Γ, at 0 K", "program": "dft", "known_error": "In our tests of r²SCAN on three crystals like wurtzite, d₃₃ was 2 to 20% from the measured one, and a soft crystal's coefficients, or those whose electrons' and atoms' parts largely cancel, can be much further off."}, "notes": ["The coefficients are the independent ones of one domain, in Voigt's notation, with x along a and y in the plane of a and b. e is for a held strain, and d for a free crystal."], "caution": "Some of these results are doubtful; see the notes after them.", "values": {"largest_longitudinal_e_C_per_m2": 0.04, "largest_longitudinal_d_pC_per_N": 0.3, "largest_shear_d_pC_per_N": 0.5, "size_of_hydrostatic_d_pC_per_N": 0.0, "largest_longitudinal_g_mV_m_per_N": 2.4, "largest_thickness_coupling_k2_percent": 0.0, "largest_shear_thickness_coupling_k2_percent": 0.0, "largest_clamped_film_e31f_C_per_m2": 0.04, "largest_harvesting_figure_GPa": 0.0, "e_C_per_m2": {"e14": 0.04}, "d_pC_per_N": {"d14": 0.5}, "elastic_constants_GPa": {"C11": 150, "C12": 52.5, "C44": 77.1}}, "structure": {"cell": {"a": 5.545}, "sites": [["Ge", "4a", 0, 0, 0], ["Si", "4c", 0.25, 0.25, 0.25]], "relaxed_in": "r²SCAN", "starting_structure": "a calculated one from the Materials Project"}, "ground_state": {"method": "r²SCAN", "program": "dft", "energy_above_hull_meV_per_atom": 13, "magnetic_order": "none"}, "notes_on_the_results": {"notes": ["The longitudinal e is largest in size along [111], at +0.04 C/m². Of that, +0.09 comes from the electrons with the atoms held, and −0.05 from the atoms' shifts.", "A plate's most nearly longitudinal thickness vibration has a coupling k² of under 0.1%, however the plate is cut. A shear thickness vibration's k² is under 0.1% in any cut.", "In a film that its substrate holds in the plane, the transverse coefficient e₃₁,f, which is the charge on its faces for a stretch in the plane, is up to 0.04 C/m² in size, with the film's normal along [001]. The harvesting figure e₃₁,f²/ε is under 0.1 GPa.", "In size, the largest longitudinal d is 0.3 pC/N, along [111]. The largest voltage coefficient g of a plate with electrodes on its faces, which is d over the free crystal's permittivity, both along its normal, is 2.4 mV m/N, along [111]. The largest shear coefficient of any cut is 0.5 pC/N in size, with the field along [001], and the shear in the plane normal to the field. The crystal isn't polar, so an equal pressure on all sides gives no polarisation.", "No total e here reaches 0.1 C/m², and two programs' values can differ by 0.02 C/m², so e and the figures that follow from it are rough.", "The remaining notes are on the crystal's structure and ground state.", "At its size, the gap in r²SCAN is typically 20 to 40% too narrow, by our tests, and can be under half the real one."]}, "run_times": {"this_property": ["r²SCAN DFPT Γ-point phonons, permittivity and Born charges with their ground state (2 atoms, 7×7×7 k-mesh, 10×10×10 k-mesh for the density and further k-points of its own for the field's response): 12 s on 4 vCPUs (Intel Xeon 6975P-C).", "r²SCAN single point with Berry-phase polarisation, 3 runs (2 atoms, 7×7×7 k-mesh): 2 to 5 s each on 4 vCPUs (AMD EPYC), summing to 12 s.", "Together these used 96 vCPU-seconds."]}}